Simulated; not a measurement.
{"formula": "Ti5Se4", "space_group": "I4/m", "property": "orbital make-up of the electronic states", "method": {"name": "r²SCAN, with Löwdin's projections of the states", "program": "our DFT code", "known_error": "In our tests on 61 crystals, our DFT code and VASP agreed within 0.05 eV on a centre and 1 point on a share nine times in ten, but another choice of orbitals often changes a share by 10 to 60% of itself, and typically moves a centre by 0.1 eV, or by 0.3 for an early metal's d and 0.7 for a metal's p."}, "notes": ["Our DFT code projects the states on free atoms' orbitals, made orthogonal by Löwdin's method, and our own script averages over energy, so counts and shares are approximate.", "A shell's centre is the mean energy of the middle 80% of its filled states, over all its element's atoms, and its marks are the means around their 10% and 90% points. Its count includes its share of the bonds, so a formally empty shell has one too.", "Energies are from the Fermi level, and states are counted down to −17 eV. A shell may have gaps between its marks, so its centre is a mean and needn't be a level. Weight in a distant band can pull a mark far out, and the centre too.", "Densities of states are of both spins, and are converged to about 5%, except beside narrow peaks and in dips. Those at the Fermi level are averaged over about 0.1 eV, so beside a steep edge they take in its tail.", "The rest of the states lies in shells that aren't named, such as most elements' outer s, or in no orbital, as between the atoms. Most metals' empty p shells aren't projected on, so their neighbours' counts and shares take in part of that weight.", "These states are calculated without spin–orbit coupling, which would split Se 4p."], "caution": "The crystal's structure or ground state is in some doubt; see the notes after the results.", "values": {"filled_shells": {"Ti 3d": {"electrons_per_atom": 3.0, "centre_eV": -1.81, "lower_mark_eV": -5.8, "upper_mark_eV": -0.3}, "Se 4p": {"electrons_per_atom": 4.6, "centre_eV": -4.69, "lower_mark_eV": -6.2, "upper_mark_eV": -3.2}}, "states_at_the_fermi_level_per_eV_per_atom": 0.48, "mean_states_per_eV_per_atom_in_ranges_from_the_fermi_level": {"−1.5 to 0 eV": 0.8, "−0.3 to 0 eV": 0.72, "0 to 0.3 eV": 0.47, "0 to 1.5 eV": 0.69}, "shares_at_the_fermi_level_percent": {"Ti 3d": 88, "Se 4p": 6, "the rest": 5}, "states_at_the_fermi_level_per_eV_per_atom_of_its_element": {"Ti 3d": 0.77, "Se 4p": 0.07}}, "structure": {"cell": {"a": 9.728, "c": 3.509}, "sites": [["Ti", "2a", 0, 0, 0], ["Ti", "8h", 0.3064, 0.3759, 0], ["Se", "8h", 0.0605, 0.2703, 0]], "relaxed_in": "r²SCAN", "starting_structure": "a calculated one from the Materials Project"}, "ground_state": {"method": "r²SCAN", "program": "our DFT code", "energy_above_hull_meV_per_atom": 0, "magnetic_order": "antiferromagnetic", "kind_of_order_is_decided_in_this_method": false}, "notes_on_the_results": {"notes": ["Within 1.5 eV of the Fermi level the density of states, per eV and atom and averaged over about 0.1 eV, is highest (1.11) at −0.70 eV. It stays above half of that from −1.33 to −0.03 eV. Within 1.5 eV of the Fermi level it is lowest (0.22) at the lower end of that range.", "The remaining notes are on the crystal's structure and ground state.", "The magnetic order is undecided, since the lowest states are too close to rank with confidence. Only some starts reach its moments, and DFT often gives such a metal moments that the real one lacks, so this one's may not be real.", "In its magnetic order, a distortion strains the crystal by up to 1.3% and shifts atoms by up to 0.05 Å, which is averaged out in the structure that is given."]}, "run_times": {"this_property": ["Our DFT code, r²SCAN single point with density of states (18 atoms, 150 k-points, 10×10×10 k-mesh for the density of states, spin-polarised): 3.6 min on 16 vCPUs (Intel Xeon)."]}}